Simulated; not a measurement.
{"formula": "Cd2OSe", "space_group": "Cmc2_1", "property": "band gap", "method": {"name": "HSE06, without phonons or spin–orbit coupling, but for the values that name the coupling", "program": "dft"}, "notes": ["The change that spin–orbit coupling makes to the gap is from HSE06 made self-consistent with it.", "Coordinates of k are in the reciprocal axes of the conventional cell."], "caution": "The crystal's structure or ground state is in some doubt; see the notes after the results.", "structure": {"cell": {"a": 3.766, "b": 13.794, "c": 6.265}, "sites": [["Cd", "4a", 0, 0.0579, 0], ["Cd", "4a", 0, 0.3334, 0.0806], ["O", "4a", 0, 0.081, 0.6556], ["Se", "4a", 0, 0.3227, 0.651]], "relaxed_in": "r²SCAN", "starting_structure": "a calculated one from the Open Quantum Materials Database"}, "values": {"band_gap_eV": 0.33, "gap_type": "indirect", "valence_top_at": "zone-boundary point k = (0, 1, 0)", "conduction_bottom_at": "Γ", "least_direct_gap_eV": 0.4, "least_direct_gap_at": "Γ", "band_gap_with_spin_orbit_eV": 0.33, "least_direct_gap_with_spin_orbit_eV": 0.37}, "ground_state": {"method": "r²SCAN", "program": "dft", "energy_above_hull_meV_per_atom": 109, "band_gap_eV": 0.0, "magnetic_order": "none"}, "notes_on_the_results": {"notes": ["The remaining notes are on the crystal's structure and ground state.", "Another structure of this formula, one from Alexandria in space group I-42d, lies 25 meV per atom below the crystal.", "The ground state's bands, in r²SCAN, touch or overlap only slightly, and that functional can close a real gap."], "on_the_method": {"known_error": "In our tests on 27 semiconductors to which it gave under 1 eV, HSE06 missed the measured gap by 0.2 eV on average."}}, "run_times": {"this_property": ["HSE06 single point with band energies, 6 runs (8 atoms): from 29 s (80 k-points, bands at 1 k-point) to 60 s (135 k-points, bands at 5 k-points) on 16 vCPUs (AMD EPYC), summing to 4.9 min.", "r²SCAN+SOC single point with band energies (8 atoms, 162 k-points, with a search for the band edges over many further k-points): 21 s on 16 vCPUs (AMD EPYC).", "HSE06+SOC single point with band energies, 3 runs (8 atoms, 80 k-points): from 3.0 min (bands at 1 k-point) to 4.2 min (bands at 4 k-points) on 32 vCPUs (AMD EPYC), summing to 10 min.", "Together these used 6.9 vCPU-hours."]}}